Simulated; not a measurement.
{"formula": "Ti6Os7Al16", "space_group": "Fm-3m", "property": "magnetic moments under pressure", "method": {"name": "r²SCAN, from cells of slightly less and more volume with the shape and atoms relaxed, at 0 K", "program": "dft", "known_error": "In our tests of r²SCAN on three strongly magnetic metals, the net moment's fall with pressure was within 12% of the measured one in two of them, but three times too small in YFe₂, and in 29 crystals whose d ln m/d ln V was 1 or more, another meta-GGA found no magnetic order in half, and typically differed by a factor of two in the rest."}, "notes": ["The values leave out spin–orbit coupling."], "caution": "The crystal's structure or ground state is in some doubt; see the notes after the results.", "structure": {"cell": {"a": 12.12}, "sites": [["Ti", "24e", 0.284, 0, 0], ["Os", "4a", 0, 0, 0], ["Os", "24d", 0, 0.25, 0.25], ["Al", "32f", 0.1206, 0.1206, 0.1206], ["Al", "32f", 0.3424, 0.3424, 0.3424]], "relaxed_in": "r²SCAN", "starting_structure": "a calculated one from the Materials Project"}, "values": {"log_moment_slope_with_log_volume": 1.98, "hydrostatic_bulk_modulus_GPa": 164}, "ground_state": {"method": "r²SCAN", "program": "dft", "energy_above_hull_meV_per_atom": 92, "magnetic_order": "antiferromagnetic"}, "notes_on_the_results": {"notes": ["With 2% less and more volume (steps of 0.02 in ln V), and the shape and atoms relaxed, in the same magnetic order, the pressure changes by +3.42 and −3.15 GPa, which is a bulk modulus of 164 GPa.", "The integral of the spin density's size, which is 0.15 μB per atom, changes by −3.85% when squeezed and by +4.09% when stretched, so d ln m/d ln V is 1.98.", "The remaining notes are on the crystal's structure and ground state.", "Only some starts reach its moments, and DFT often gives such a metal moments that the real one lacks, so this one's may not be real.", "In its magnetic order, a distortion strains the crystal by up to 0.3% and shifts atoms by up to 0.01 Å, which is averaged out in the structure that is given."]}, "run_times": {"this_property": ["r²SCAN relaxation in a fixed cell, 5 runs (58 atoms, 96 k-points, spin-polarised): from 99 s (2 steps) to 3.5 min (4 steps) on 16 vCPUs (AMD EPYC), summing to 12 min."]}}